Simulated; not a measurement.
{"formula": "Zn2TiO4", "space_group": "C2", "property": "orbital make-up of the electronic states", "method": {"name": "r²SCAN, with Löwdin's projections of the states", "program": "our DFT code", "known_error": "In our tests on 61 crystals, our DFT code and VASP agreed within 0.05 eV on a centre and 1 point on a share nine times in ten, but another choice of orbitals often changes a share by 10 to 60% of itself, and typically moves a centre by 0.1 eV, or by 0.3 for an early metal's d and 0.7 for a metal's p."}, "notes": ["Our DFT code projects the states on free atoms' orbitals, made orthogonal by Löwdin's method, and our own script averages over energy, so counts and shares are approximate.", "A shell's centre is the mean energy of the middle 80% of its filled states, over all its element's atoms, and its marks are the means around their 10% and 90% points. Its count includes its share of the bonds, so a formally empty shell has one too.", "What a shell has below the lowest energy that is counted, as in the 2s bands of N, O and F, is left out, so its count can be short.", "In our tests against measurement (in arXiv:1505.05245 and arXiv:2007.11150), r²SCAN put the d states of Zn and Cd 1.6 to 3.2 eV too high.", "Energies are from the valence-band top, and states are counted down to −12 eV, or −17 for Zn 3d. A shell may have gaps between its marks, so its centre is a mean and needn't be a level. Weight in a distant band can pull a mark far out, and the centre too.", "The shares of the highest filled and the lowest empty state are means over any states that are degenerate with them. Those within 0.3 eV can differ, since a flatter band nearby can outweigh that state.", "The rest of the states lies in shells that aren't named, such as most elements' outer s, or in no orbital, as between the atoms. Most metals' empty p shells aren't projected on, so their neighbours' counts and shares take in part of that weight.", "The remaining notes are on the crystal's structure and ground state.", "The gap in r²SCAN is typically 20 to 30% too narrow, by our tests."], "structure": {"cell": {"a": 16.764, "b": 11.994, "c": 6.003, "beta": 90.19}, "sites": [["Zn", "2a", 0, -0.0003, 0], ["Zn", "2b", 0, 0.5, 0.5], ["Zn", "4c", 0.0623, 0.7509, 0.7457], ["Zn", "4c", 0.0632, 0.2517, 0.7439], ["Zn", "4c", 0.1249, 0.8784, 0.2495], ["Zn", "4c", 0.1252, 0.3782, 0.2589], ["Zn", "4c", 0.1862, 0.0052, 0.7608], ["Zn", "4c", 0.188, 0.5044, 0.7558], ["Zn", "4c", 0.249, 0.2563, 0.5037], ["Ti", "2a", 0, 0.4963, 0], ["Ti", "2b", 0, 0.997, 0.5], ["Ti", "4c", 0.1244, 0.1293, 0.2484], ["Ti", "4c", 0.1256, 0.627, 0.2628], ["Ti", "4c", 0.2479, 0.7591, 0.9955], ["O", "4c", 0.0001, 0.3901, 0.7641], ["O", "4c", 0.0007, 0.8903, 0.7329], ["O", "4c", 0.0082, 0.1207, 0.2639], ["O", "4c", 0.0086, 0.6203, 0.235], ["O", "4c", 0.1165, 0.5096, 0.0162], ["O", "4c", 0.118, 0.0125, 0.4898], ["O", "4c", 0.1218, 0.0086, 0.0316], ["O", "4c", 0.1253, 0.5113, 0.4774], ["O", "4c", 0.1263, 0.7468, 0.47], ["O", "4c", 0.1273, 0.2474, 0.4739], ["O", "4c", 0.1321, 0.2433, 0.0145], ["O", "4c", 0.1329, 0.7451, 0.0096], ["O", "4c", 0.2418, 0.1363, 0.2401], ["O", "4c", 0.2412, 0.6349, 0.2302], ["O", "4c", 0.2496, 0.3651, 0.768], ["O", "4c", 0.2498, 0.8666, 0.7644]], "relaxed_in": "r²SCAN", "starting_structure": "a calculated one from the Materials Project"}, "values": {"filled_shells": {"Zn 3d": {"electrons_per_atom": 9.9, "centre_eV": -4.48, "lower_mark_eV": -5.5, "upper_mark_eV": -2.2}, "Ti 3d": {"electrons_per_atom": 1.9, "centre_eV": -3.65, "lower_mark_eV": -5.7, "upper_mark_eV": -1.5}, "O 2p": {"electrons_per_atom": 5.1, "centre_eV": -2.9, "lower_mark_eV": -5.6, "upper_mark_eV": -0.6}}, "shares_within_0.3_eV_of_the_valence_band_top_percent": {"O 2p": 77, "Zn 3d": 19, "Ti 3d": 2, "the rest": 2}, "shares_within_0.3_eV_of_the_conduction_band_bottom_percent": {"Ti 3d": 77, "O 2p": 10, "the rest": 12}, "shares_of_the_highest_filled_state_percent": {"O 2p": 77, "Zn 3d": 20, "Ti 3d": 2, "the rest": 1}, "shares_of_the_lowest_empty_state_percent": {"Ti 3d": 75, "O 2p": 8, "the rest": 17}}, "ground_state": {"method": "r²SCAN", "program": "our DFT code", "energy_above_hull_meV_per_atom": 17, "magnetic_order": "none"}, "run_times": {"this_property": ["Our DFT code, r²SCAN single point with density of states (56 atoms, 36 k-points, 324-point k-mesh for the density of states): 5.6 min on 16 vCPUs (AMD EPYC)."]}}